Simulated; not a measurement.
{"formula": "As2Se3", "space_group": "Pnma", "property": "point defect", "of": {"defect": "Se on As's site", "site": ["As", "4c", 0.3696, 0.25, 0.9599]}, "method": {"name": "HSE06 supercell at one k-point, with the atoms held where r²SCAN+rVV10 left them after a search in PBEsol, and corrected for its size", "program": "VASP 6.6.1, with our DFT code for the band gap and the permittivities, and pydefect 0.10.1 for the correction", "known_error": "This sort of defect wasn't checked systematically, but donors' levels deeper than 0.1 eV were 0.3 eV from measured ones on average, and anion vacancies' 0.5 eV."}, "notes": ["Only the nearest neighbours are listed, so longer bonds may be left out."], "caution": "Some of these results are doubtful; see the notes after them.", "structure": {"cell": {"a": 11.735, "b": 3.711, "c": 11.447}, "sites": [["As", "4c", 0.0521, 0.25, 0.1738], ["As", "4c", 0.3696, 0.25, 0.9599], ["Se", "4c", 0.0564, 0.25, 0.6239], ["Se", "4c", 0.2081, 0.25, 0.313], ["Se", "4c", 0.3675, 0.25, 0.5557]], "relaxed_in": "r²SCAN+rVV10", "starting_structure": "a calculated one from the Open Quantum Materials Database"}, "values": {"host_band_gap_eV": 1.28, "stable_charges": [1, -1], "transition_levels": [{"charges": "+1/-1", "above_valence_band_eV": 0.76, "below_conduction_band_eV": 0.51}]}, "ground_state": {"method": "r²SCAN+rVV10", "program": "our DFT code", "energy_above_hull_meV_per_atom": 34, "magnetic_order": "none"}, "notes_on_the_results": {"notes": ["The perfect crystal gains by a distortion that a defect or a carrier set off in another calculation, so it is probably unstable at 0 K, and these numbers are for the undistorted form.", "Charges from +1 to −1 were calculated, in a supercell of 60 atoms whose images lie 11.1 Å apart. There, at one mean-value k-point, away from Γ, VASP relaxed ten defect structures with PBEsol, and then, with r²SCAN+rVV10, the best at each charge that the defect held. A relaxation stops, often at its first step in the second functional, once it is predicted to gain under 4 meV more in the first or 8 meV in the second, and that gain is counted. One that runs out of steps may have up to 50 meV left. The size correction (after Kumagai and Oba) uses a static permittivity of 10 to over 200 by axis. Of two sites it is on the one that is lowest at a charge of +1, by 0.10 eV in PBEsol. Its other charges were started only there, and on another site its levels may differ.", "VASP then ran HSE06 on three of the defect's structures and on the perfect cell, with the atoms held. Those are the states that were stable in r²SCAN or might become so, and the hybrid hasn't tested any other charge. The valence-band top is the perfect cell's highest level, moved by r²SCAN's step from its k-point to the true top, and the gap of 1.3 eV is HSE06's by our DFT code.", "As the Fermi level rises through the gap, the defect's charge goes from +1 to −1. (+1/−1) lies 0.76 eV above the valence-band top and 0.51 eV below the conduction-band bottom. It takes more than one electron at once (negative U), and there the charge 0 lies 0.25 eV higher.", "Counting from the valence-band top, the study from r²SCAN+rVV10's energies, in the same gap, has (+1/−1) at 0.71 eV.", "At a charge of +1, it has 5 Se at 2.37 to 2.81 Å, where As had 5 Se at 2.39 to 2.78 Å. At a charge of −1, it has 4 Se at 2.58 to 2.70 Å, where As had 5 Se at 2.39 to 2.78 Å (of which 1 Se is now 3.22 Å away), and lies 0.3 Å off the site.", "The remaining notes are on the crystal's structure and ground state.", "The crystal lies 34 meV per atom above another structure of this formula, a measured one (COD 9011471) in space group P2_1/c, whose strongest bonds, judged by their lengths, form layers.", "At its size, the gap in r²SCAN+rVV10 is typically 20 to 40% too narrow, by our tests, and can be under half the real one."]}, "run_times": {"this_property": ["Our DFT code, r²SCAN single point, 2 runs (20 atoms): 15 s (16 k-points) and 38 s (90 k-points) on 4 vCPUs (AMD EPYC).", "Our DFT code, r²SCAN single point with band energies, 3 runs (20 atoms, 48 k-points): from 15 s (bands at 15 k-points) to 61 s (bands at 89 k-points) on 16 vCPUs, summing to 93 s.", "Our DFT code, r²SCAN single point with band energies (20 atoms, 48 k-points, bands at 4 k-points): 29 s on 4 vCPUs (AMD EPYC).", "Our DFT code, HSE06 single point with band energies (20 atoms, 32 k-points, bands at 4 k-points): 4.0 min on 32 vCPUs (AMD EPYC).", "Our DFT code, r²SCAN DFPT Γ-point phonons, permittivity and Born charges with their ground state (20 atoms, 48 k-points, 400-point k-mesh for the field's response in a reduced basis): 48 min on 16 vCPUs (AMD EPYC).", "Our DFT code, r²SCAN DFPT permittivity and Born charges with their ground state (20 atoms, 180 k-points, further k-points of its own for the field's response): 6.8 min on 16 vCPUs (AMD EPYC).", "Our DFT code, r²SCAN DFPT Γ-point phonons with their ground state (20 atoms, 180 k-points): 4.2 min on 16 vCPUs (AMD EPYC).", "pydefect, finite-size charge corrections, 11 runs: 2 to 3 s each on 4 vCPUs (Intel Xeon), summing to 28 s.", "Its runs, timed or not, include those on the perfect crystal, and the semilocal search for the defect's structures."]}}